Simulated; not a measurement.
{"formula": "Ba2ZrS4", "space_group": "P2_1/m", "property": "vacancy", "of": {"defect": "S vacancy", "charge": 0}, "method": {"name": "r²SCAN+rVV10 supercell, relaxed in a fixed cell", "program": "dft", "known_error": "In 25 pure metals the vacancy's energy was 0.3 eV from the measured one on average and up to 1.1 eV off, and five vacancies other than O's in compounds with a gap were 0.2 to 1.1 eV too low; no alloy or metallic compound was checked, and of magnetic compounds only two oxides, whose O vacancies were 0.3 and 0.9 eV too high."}, "notes": ["Only the neutral defect was calculated, though in a crystal with a gap a charged one may cost less.", "An element's sites are numbered in the order in which the structure lists them.", "The remaining notes are on the crystal's structure and ground state.", "The gap in r²SCAN+rVV10 is typically 20 to 30% too narrow, by our tests."], "caution": "The crystal's structure or ground state is in some doubt; see the notes after the results.", "structure": {"cell": {"a": 7.215, "b": 6.944, "c": 8.867, "beta": 109.06}, "sites": [["Ba", "2e", 0.2089, 0.25, 0.0497], ["Ba", "2e", 0.2771, 0.25, 0.5673], ["Zr", "2e", 0.768, 0.25, 0.2009], ["S", "2e", 0.5689, 0.25, 0.3711], ["S", "2e", 0.5895, 0.25, 0.9209], ["S", "4f", 0.0025, 0.0086, 0.7361]], "relaxed_in": "r²SCAN+rVV10", "starting_structure": "a calculated one from the Alexandria database"}, "values": {"formation_energy_with_its_atom_put_in_its_element_eV": null, "element_as": null, "change_of_net_moment_muB": null}, "ground_state": {"method": "r²SCAN+rVV10", "program": "dft", "energy_above_hull_meV_per_atom": 100, "magnetic_order": "none"}, "notes_on_the_results": {"notes": ["Its energy isn't settled. Of the 67 atoms over 5.2 Å away, it moves 2 by more than the 0.5 Å that is allowed. The largest such move is S's 1.11 Å, so the supercell may be too small for it, or the crystal unstable. In a supercell of 84 atoms that repeats every 13.9 Å, the calculation gave 4.37 eV for the vacancy on S3, against orthorhombic S₈ (space group Fddd). The vacancy is set against the supercell relaxed without it, which lies 0.02 eV under the undistorted crystal. A lone vacancy's energy in this crystal may be very different, so nothing here counts as a value. A learned potential (PET-OMat) gave DFT its first guess.", "The remaining notes are on the crystal's structure and ground state.", "The crystal lies 100 meV per atom above another structure of this formula, one from the Materials Project in space group I4/mmm."]}, "run_times": {"this_property": ["The learned potential PET-OMat, relaxations of a supercell with a vacancy (83 atoms, 3 defect positions): 1.9 min on 16 vCPUs (AMD EPYC).", "r²SCAN+rVV10 relaxation in a fixed cell, 15 runs (4 k-points): from 33 s (83 atoms, 8 steps) to 3.5 min (83 atoms, 15 steps) on 16 vCPUs, summing to 20 min.", "r²SCAN+rVV10 single point, 20 runs: from 25 s (84 atoms, 8 k-points) to 2.6 min (83 atoms, 4 k-points, spin-polarised) on 16 vCPUs, summing to 26 min.", "r²SCAN+rVV10 single point, 2 runs (14 atoms): 13 s (24 k-points) and 20 s (48 k-points) on 4 vCPUs (Intel Xeon).", "Together these used 13 vCPU-hours.", "Its runs, timed or not, include those on the perfect crystal, but not any shared ones behind its element's energy."]}}